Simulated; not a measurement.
{"formula": "Fe2O3", "space_group": "R-3c", "property": "the elastic constants, and the bulk, shear and Young's moduli", "method": {"name": "small strains, starting from the crystal as relaxed in PBE+D3", "program": "our DFT code", "run_in": "PBE+D3", "as_run": ["Our DFT code strained the relaxed crystal, in PBE+D3."], "in_general": "The cell is strained slightly along each independent direction, its atoms are relaxed, and the elastic constants are read from the stresses, in the ground state's own method and magnetic order. The moduli are Hill's means for a dense polycrystal at 0 K. They say how a perfect crystal gives at first, and nothing of when it yields or breaks. Our DFT code, VASP or ABINIT gives the forces and stresses, and our own scripts fit the constants to them. Outside our DFT code they also relax the atoms, and they correct VASP's stress for its cutoff."}, "notes": ["Our DFT code strained the relaxed crystal, in PBE+D3."], "values": {"bulk_modulus_in_GPa": 175, "shear_modulus_in_GPa": 72, "Young's_modulus_in_GPa": 189}, "structure": {"cell": {"a": 4.983, "c": 13.782}, "sites": [["Fe", "12c", 0, 0, 0.1442], ["O", "18e", 0.3096, 0, 0.25]], "relaxed_in": "PBE+D3", "starting_structure": "a measured one from the Crystallography Open Database"}, "notes_on_the_results": {"notes": ["Elastic constants in GPa (atoms relaxed under strains of about 1%, x along a and y in the plane of a and b): C₁₁ = 287, C₁₂ = 136, C₁₃ = 115, C₃₃ = 266, C₄₄ = 65.5, C₁₄ = 12.3.", "A polycrystal, by Hill's mean: bulk modulus 175 GPa, shear modulus 71.6 GPa, Young's modulus 189 GPa, Poisson's ratio 0.32."]}, "run_times": {"this_calculation": ["Our DFT code, PBE+D3 relaxation in a fixed cell for the elastic constants, 5 runs (10 atoms, 675 k-points, spin-polarised): from 12 s (1 step) to 46 s (5 steps) on 16 vCPUs, summing to 2.6 min."]}}